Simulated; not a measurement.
{"material": "P4/mmm TaRu(110) on Fm-3m Co(111)", "family": "joints between two conductors", "design": {"substrate": "Co Fm-3m", "film": "TaRu", "fit": 1}, "method": "One abrupt interface between two stoichiometric slabs in vacuum, at 0 K, with the film strained to the substrate. Indices are on the axes of each space group's standard setting. Each crystal was relaxed beforehand in r²SCAN+rVV10 in VASP. The learned potential PET-MAD ranked its faces and endings, and with D3 chose the arrangement, and but for magnetic metals and some other magnets set the film's thinning and inner displacements and each slab's far face, which DFT holds as they are. r²SCAN+rVV10 in our DFT code (PAW, 480 eV, dipole correction) relaxed up to 6 Å on each side of the interface, and the same atoms of each slab alone, for up to three pairs of endings. The values are those of the pair with the highest work of separation less the cost of its two cuts, which is the potential's less what the bare slabs gain in DFT.", "check_against_measurements": {"summary": "The works were compared with published values for 30 pairs. The 6 pairs of solid elements, whose values rest on estimated surface energies, were 0.27 J/m² off (root mean square), but the 24 of a metal on a carbide, nitride or boride, mostly measured as liquid drops and then raised by 28% (the median by which the solid metals' calculated surface energies exceed their liquids' measured surface tensions), were 1.3 J/m² too high on average, and their differences hardly beat predicting none (1.15 against 1.26 J/m²). The work functions of 41 faces, nearly all of elements, were 0.31 eV off, and 0.11 eV too low on average. Works between other compounds, and the distance, are unchecked. About a fifth of the library was added after this comparison: most of its magnets, ordered alloys and semimetals, every crystal of over 24 atoms, and those with Pr, Nd or a noble gas.", "properties": {"work of separation": {"bar": "missed, with an error in a change of 1.18 J/m², against a bar of 0.45 and 1.44 for predicting no change", "least_change_taken_as_resolved": "1.45 J/m²"}, "contact potential": {"bar": "missed, with an error in a change of 0.41 eV, against a bar of 0.30 and 0.82 for predicting no change", "least_change_taken_as_resolved": "0.45 eV"}}}, "warnings": ["Nothing tests how far the two crystals would react in time, or whether this interface could be grown. Other faces, endings or oxygen contents can give very different values."], "substrate": {"formula": "Co", "space_group": "Fm-3m", "lattice_lengths_A": [3.502, 3.502, 3.502], "face": "(111)", "cells_in_the_ending": 1, "outer_planes_before_relaxing": "Co, Co at 2.0 Å", "bare_work_function_eV": 5.18}, "film": {"formula": "TaRu", "space_group": "P4/mmm", "lattice_lengths_A": [3.042, 3.042, 3.378], "face": "(110)", "cells_in_the_ending": 1, "outer_planes_before_relaxing": "TaRu, TaRu at 2.2 Å", "on_the_relaxed_bare_face": "each element's outermost atom lies at a depth of 0.0 Å for Ta and 0.3 Å for Ru", "note": "The lattice lengths are the unstrained crystal's, and the bare levels the strained film's.", "bare_work_function_eV": 4.73}, "fit": "3 cells of TaRu(110) on 8 of Co(111), with [1-10] along [1-21], in 42.5 Å² and 84 atoms; the film is strained by −0.3% and −2.2% in the plane and +2.1% along its normal", "values": {"work_of_separation_J_per_m2": 4.91, "shortest_distance_across_A": 2.44, "contact_potential_eV": -0.45}, "standard_errors": {}, "definitions": {"work_of_separation_J_per_m2": "The energy to part the interface into two relaxed slabs, with the film still strained.", "shortest_distance_across_A": "The shortest distance between an atom of the substrate and one of the film.", "contact_potential_eV": "The film's work function less the substrate's, on the bare faces that join."}, "search": ["the learned potential PET-MAD, with D3's dispersion, relaxed 32 placings, and has a work of separation of 6.02 J/m² for this one", "TaRu ends, before relaxing and in one cell of its face, in TaRu, TaRu at 2.2 Å", "the potential has no spin, and was given Ni in place of Co", "in the search, ferromagnetic Co kept its bulk's structure throughout"], "other_endings": [], "bonding": "shortest distance across 2.44 Å (Ta–Co, the film's atom first); contacts within 1.17 times their covalent radii and 0.7 Å of both atoms' shortest: Ta–Co 23.5 per nm² at 2.44–2.93 Å, Ru–Co 21.2 per nm² at 2.61–3.14 Å", "structure": {"cell_A": [[0.0, 4.289, 0.0], [-9.906, 0.0, 0.0], [0.0, 0.0, 38.4]], "symbols": "Co Co Co Co Co Co Co Co Co Co Co Co Co Co Co Co Co Co Co Co Co Co Co Co Co Co Co Co Co Co Co Co Co Co Co Co Co Co Co Co Co Co Co Co Co Co Co Co Ta Ru Ta Ru Ta Ru Ta Ru Ta Ru Ta Ru Ta Ru Ta Ru Ta Ru Ta Ru Ta Ru Ta Ru Ta Ru Ta Ru Ta Ru Ta Ru Ta Ru Ta Ru", "substrate_atoms": 48, "positions_from_the_learned_potential_A": [[-6.19, 0.71, 7.55], [-7.43, 1.43, 9.57], [-7.43, 0.0, 11.59], [-6.19, 0.71, 13.61], [-7.43, 1.43, 15.64], [-7.43, 0.0, 17.66], [-7.43, 2.86, 7.55], [-8.67, 3.57, 9.57], [-8.67, 2.14, 11.59], [-7.43, 2.86, 13.61], [-8.67, 3.57, 15.64], [-8.67, 2.14, 17.66], [-3.71, 0.71, 7.55], [-4.95, 1.43, 9.57], [-4.95, 0.0, 11.59], [-3.71, 0.71, 13.61], [-4.95, 1.43, 15.64], [-4.95, 0.0, 17.66], [-4.95, 2.86, 7.55], [-6.19, 3.57, 9.57], [-6.19, 2.14, 11.59], [-4.95, 2.86, 13.61], [-6.19, 3.57, 15.64], [-6.19, 2.14, 17.66], [-1.24, 0.71, 7.55], [-2.48, 1.43, 9.57], [-2.48, 0.0, 11.59], [-1.24, 0.71, 13.61], [-2.48, 1.43, 15.64], [-2.48, 0.0, 17.66], [-2.48, 2.86, 7.55], [-3.71, 3.57, 9.57], [-3.71, 2.14, 11.59], [-2.48, 2.86, 13.61], [-3.71, 3.57, 15.64], [-3.71, 2.14, 17.66], [-8.67, 0.71, 7.55], [0.0, 1.43, 9.57], [0.0, 0.0, 11.59], [-8.67, 0.71, 13.61], [-0.0, 1.43, 15.64], [0.0, 0.0, 17.66], [-0.0, 2.86, 7.55], [-1.24, 3.57, 9.57], [-1.24, 2.14, 11.59], [0.0, 2.86, 13.61], [-1.24, 3.57, 15.64], [-1.24, 2.14, 17.66], [-2.65, 1.08, 30.85], [-4.3, 3.22, 30.63], [-2.66, 3.22, 28.63], [-4.32, 1.07, 28.54], [-2.66, 1.07, 26.36], [-4.31, 3.22, 26.39], [-2.66, 3.21, 24.19], [-4.31, 1.08, 24.19], [-2.66, 1.05, 21.94], [-4.31, 3.22, 22.03], [-2.66, 3.14, 19.67], [-4.31, 1.07, 19.95], [-5.96, 1.08, 30.85], [-7.6, 3.22, 30.63], [-5.96, 3.22, 28.63], [-7.62, 1.07, 28.54], [-5.96, 1.07, 26.36], [-7.61, 3.22, 26.39], [-5.96, 3.22, 24.19], [-7.61, 1.09, 24.19], [-5.96, 1.1, 21.94], [-7.62, 3.25, 22.03], [-5.98, 3.3, 19.67], [-7.62, 1.12, 19.95], [-9.26, 1.08, 30.85], [-1.0, 3.22, 30.63], [-9.26, 3.22, 28.63], [-1.01, 1.07, 28.54], [-9.26, 1.07, 26.36], [-1.01, 3.22, 26.39], [-9.26, 3.22, 24.19], [-1.02, 1.06, 24.19], [-9.27, 1.08, 21.95], [-1.01, 3.19, 22.03], [-9.26, 3.23, 19.68], [-1.0, 1.04, 19.94]], "relaxed_positions_A": [[-6.19, 0.71, 7.55], [-7.43, 1.43, 9.57], [-7.43, 0.0, 11.59], [-6.19, 0.71, 13.6], [-7.43, 1.38, 15.59], [-7.44, -0.09, 17.64], [-7.43, 2.86, 7.55], [-8.67, 3.57, 9.57], [-8.67, 2.14, 11.59], [-7.43, 2.86, 13.61], [-8.68, 3.57, 15.64], [-8.63, 2.08, 17.59], [-3.71, 0.71, 7.55], [-4.95, 1.43, 9.57], [-4.95, 0.0, 11.59], [-3.71, 0.72, 13.6], [-4.94, 1.42, 15.6], [-4.93, -0.02, 17.63], [-4.95, 2.86, 7.55], [-6.19, 3.57, 9.57], [-6.19, 2.14, 11.59], [-4.95, 2.86, 13.61], [-6.19, 3.54, 15.66], [-6.21, 2.01, 17.61], [-1.24, 0.71, 7.55], [-2.48, 1.43, 9.57], [-2.48, 0.0, 11.59], [-1.24, 0.72, 13.59], [-2.47, 1.48, 15.61], [-2.47, 0.14, 17.61], [-2.48, 2.86, 7.55], [-3.71, 3.57, 9.57], [-3.71, 2.14, 11.59], [-2.48, 2.86, 13.6], [-3.7, 3.6, 15.62], [-3.76, 2.18, 17.61], [-8.67, 0.71, 7.55], [0.0, 1.43, 9.57], [0.0, 0.0, 11.59], [-8.67, 0.71, 13.6], [-0.02, 1.46, 15.6], [-0.03, 0.07, 17.6], [0.0, 2.86, 7.55], [-1.24, 3.57, 9.57], [-1.24, 2.14, 11.59], [-0.0, 2.86, 13.6], [-1.25, 3.61, 15.63], [-1.22, 2.24, 17.64], [-2.66, 1.07, 30.89], [-4.31, 3.21, 30.67], [-2.66, 3.21, 28.66], [-4.32, 1.07, 28.57], [-2.66, 1.07, 26.4], [-4.31, 3.21, 26.42], [-2.66, 3.21, 24.22], [-4.32, 1.07, 24.22], [-2.66, 1.05, 21.98], [-4.31, 3.21, 22.06], [-2.66, 3.16, 19.69], [-4.31, 1.06, 19.98], [-5.96, 1.07, 30.89], [-7.61, 3.21, 30.67], [-5.97, 3.21, 28.66], [-7.62, 1.07, 28.57], [-5.97, 1.07, 26.4], [-7.62, 3.21, 26.42], [-5.97, 3.22, 24.21], [-7.61, 1.07, 24.23], [-5.97, 1.08, 21.97], [-7.62, 3.23, 22.06], [-5.96, 3.25, 19.7], [-7.63, 1.07, 19.97], [-9.26, 1.07, 30.89], [-1.0, 3.21, 30.67], [-9.27, 3.21, 28.66], [-1.02, 1.07, 28.57], [-9.27, 1.07, 26.4], [-1.01, 3.21, 26.42], [-9.27, 3.21, 24.22], [-1.02, 1.06, 24.23], [-9.27, 1.07, 21.99], [-1.02, 3.19, 22.06], [-9.28, 3.21, 19.69], [-1.01, 1.03, 19.97]], "largest_force_eV_per_A": 0.071}, "run_times": ["structure search with the learned potential PET-MAD and D3 (84 atoms): 119 s on 16 vCPUs (AMD EPYC).", "r²SCAN+rVV10 relaxation of a slab in our DFT code, 3 runs (36 to 84 atoms): 70 to 593 s each on 16 vCPUs (AMD EPYC).", "r²SCAN+rVV10 single point of a slab in our DFT code (84 atoms): 331 s on 60 vCPUs (AMD EPYC).", "r²SCAN+rVV10 single point of a slab in our DFT code, 2 runs (36 to 48 atoms): 47 to 159 s each on 16 vCPUs (AMD EPYC)."]}